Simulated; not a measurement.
{"formula": "TiTa2Pt", "space_group": "P4_2/mmc", "property": "orbital make-up of the electronic states", "method": {"name": "r²SCAN, with Löwdin's projections of the states", "program": "our DFT code", "known_error": "In our tests on 61 crystals, our DFT code and VASP agreed within 0.05 eV on a centre and 1 point on a share nine times in ten, but another choice of orbitals often changes a share by 10 to 60% of itself, and typically moves a centre by 0.1 eV, or by 0.3 for an early metal's d and 0.7 for a metal's p."}, "notes": ["Our DFT code projects the states on free atoms' orbitals, made orthogonal by Löwdin's method, and our own script averages over energy, so counts and shares are approximate.", "A shell's centre is the mean energy of the middle 80% of its filled states, over all its element's atoms, and its marks are the means around their 10% and 90% points. Its count includes its share of the bonds, so a formally empty shell has one too.", "Energies are from the Fermi level, and states are counted down to −12 eV, or −17 for Ti 3d and Ta 5d. A shell may have gaps between its marks, so its centre is a mean and needn't be a level. Weight in a distant band can pull a mark far out, and the centre too.", "Densities of states are of both spins, and are converged to about 5%, except beside narrow peaks and in dips. Those at the Fermi level are averaged over about 0.1 eV, so beside a steep edge they take in its tail.", "The rest of the states lies in shells that aren't named, such as most elements' outer s, or in no orbital, as between the atoms. Most metals' empty p shells aren't projected on, so their neighbours' counts and shares take in part of that weight.", "These states are calculated without spin–orbit coupling, which would split Pt 5d and Ta 5d."], "caution": "The crystal's structure or ground state is in some doubt; see the notes after the results.", "values": {"filled_shells": {"Ti 3d": {"electrons_per_atom": 2.9, "centre_eV": -1.56, "lower_mark_eV": -4.7, "upper_mark_eV": -0.4}, "Ta 5d": {"electrons_per_atom": 4.1, "centre_eV": -2.51, "lower_mark_eV": -5.4, "upper_mark_eV": -0.8}, "Pt 5d": {"electrons_per_atom": 8.7, "centre_eV": -4.56, "lower_mark_eV": -5.5, "upper_mark_eV": -2.6}}, "states_at_the_fermi_level_per_eV_per_atom": 0.43, "mean_states_per_eV_per_atom_in_ranges_from_the_fermi_level": {"−1.5 to 0 eV": 0.88, "−0.3 to 0 eV": 0.45, "0 to 0.3 eV": 0.62, "0 to 1.5 eV": 0.94}, "shares_at_the_fermi_level_percent": {"Ta 5d": 43, "Ti 3d": 34, "Pt 5d": 11, "the rest": 11}, "states_at_the_fermi_level_per_eV_per_atom_of_its_element": {"Ti 3d": 0.59, "Ta 5d": 0.37, "Pt 5d": 0.19}}, "structure": {"cell": {"a": 5.145, "c": 5.07}, "sites": [["Ti", "2e", 0, 0, 0.25], ["Ta", "4k", 0.2504, 0.5, 0.5], ["Pt", "2c", 0, 0.5, 0]], "relaxed_in": "r²SCAN", "starting_structure": "a calculated one from the Open Quantum Materials Database"}, "ground_state": {"method": "r²SCAN", "program": "our DFT code", "energy_above_hull_meV_per_atom": 8, "magnetic_order": "none"}, "notes_on_the_results": {"notes": ["Within 1.5 eV of the Fermi level the density of states, per eV and atom and averaged over about 0.1 eV, is highest (1.50) at +0.50 eV. It stays above half of that from +0.23 to +1.28 eV. Within 1.5 eV of the Fermi level it is lowest (0.43) at the Fermi level.", "The remaining notes are on the crystal's structure and ground state.", "The crystal lies 8 meV per atom above another structure of this formula, one from OQMD in space group Ama2."]}, "run_times": {"this_property": ["Our DFT code, r²SCAN single point with density of states (8 atoms, 7×7×7 k-mesh, 13×13×13 k-mesh for the density of states): 17 s on 16 vCPUs (Intel Xeon)."]}}